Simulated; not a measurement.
{"formula": "Sc3RhAg2", "space_group": "Cmmm", "property": "Bader charges", "method": {"name": "r²SCAN, with Bader's analysis of the density", "program": "our DFT code", "known_error": "In our tests on over 100 crystals, our DFT code's and VASP's mean charges of an element differed by 0.01 e in the median, and by about 0.3 e at most, in perchlorates, where our DFT code's match a calculation with all the electrons."}, "notes": ["Sites are numbered by element in the order of the structure's list, and are given only where an element's atoms differ by 0.05 e or more.", "A Bader charge is not an oxidation state: in a salt it's usually smaller, and in an alloy it also counts how the atoms share the space.", "Our own script averages the atoms' charges, and gives any maximum of the density on a bond between two like atoms of a non-metal or metalloid to those atoms.", "Electrons between the atoms, as in an electride, count as an atom's unless the density has a maximum there."], "values": {"mean_charges_e": {"Sc": 1.55, "Rh": -1.95, "Ag": -1.36}, "charges_of_unlike_sites_e": {"Ag1": -1.34, "Ag2": -1.41, "Ag3": -1.34}, "mean_basin_volumes_Å3": {"Sc": 11.4, "Rh": 26.6, "Ag": 25.9}}, "structure": {"cell": {"a": 4.704, "b": 14.084, "c": 6.798}, "sites": [["Sc", "4k", 0, 0, 0.2385], ["Sc", "8n", 0, 0.3285, 0.2332], ["Rh", "4i", 0, 0.1663, 0], ["Ag", "2b", 0.5, 0, 0], ["Ag", "2c", 0.5, 0, 0.5], ["Ag", "4j", 0, 0.1655, 0.5]], "relaxed_in": "r²SCAN", "starting_structure": "a calculated one from the Alexandria database"}, "ground_state": {"method": "r²SCAN", "program": "our DFT code", "energy_above_hull_meV_per_atom": 16, "magnetic_order": "none"}, "run_times": {"this_property": ["Our DFT code, r²SCAN single point with Bader charges (12 atoms, 384 k-points): 47 s on 4 vCPUs (AMD EPYC)."]}}